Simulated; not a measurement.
{"formula": "Mn2Mo3O8", "space_group": "P6_3mc", "property": "shifts of the vibrations at Γ with pressure", "method": {"name": "harmonic modes at Γ, from force constants by displacements in r²SCAN+U, in cells with 2% less and more volume, with the shape and atoms relaxed, in the same magnetic order", "program": "The DFT code, with our own scripts for the modes and their slopes", "known_error": "We haven't tested a magnet's slopes against measurement, but in 14 insulators without moments, half of 62 measured slopes, all under 10 cm⁻¹ per GPa, were met within 0.4."}, "notes": ["A Grüneisen parameter is −d ln ν/d ln V, and a slope is that times the frequency over the bulk modulus, both at zero pressure and 0 K.", "In our tests, two codes' Grüneisen parameters differed by up to 0.15 for lines above 170 cm⁻¹, and mostly by up to 0.4 for those from 90 to 150, and none under 90 was compared. For a line near 90 cm⁻¹ that pressure softens fast, they were −5.9 and −4.4.", "Polar modes are taken at their transverse frequencies.", "The remaining notes are on the crystal's structure and ground state.", "A U works against bonds between atoms of Mo or W, and favours moments in their place. There are such bonds in this crystal, whose energy above the hull may therefore be much too high, unless the competing phases have them too.", "In our tests on oxides, the gap in r²SCAN with a U missed measured ones by 0.5 eV on average, and was about as often too wide as too narrow.", "r²SCAN+U can choose the wrong magnetic order, or give one to a crystal that really has none."], "caution": "The crystal's structure or ground state is in some doubt; see the notes after the results.", "structure": {"cell": {"a": 5.799, "c": 10.303}, "sites": [["Mn", "2b", "1/3", "2/3", 0], ["Mn", "2b", "1/3", "2/3", 0.4381], ["Mo", "6c", 0.1453, 0.8547, 0.7021], ["O", "2a", 0, 0, 0.0637], ["O", "2b", "1/3", "2/3", 0.8031], ["O", "6c", 0.1644, 0.8356, 0.3159], ["O", "6c", 0.4876, 0.5124, 0.5929]], "relaxed_in": "r²SCAN+U (U = 1.7 eV on Mn and 2.7 eV on Mo)", "starting_structure": "a measured one from the Crystallography Open Database"}, "values": {"highest_mode_slope_cm-1_per_GPa": 3.2, "highest_mode_gruneisen_parameter": 0.66, "least_gruneisen_parameter_of_modes_from_50_cm-1": 0.2, "modes": [{"frequency_cm-1": 62, "symmetry": "E2", "allowed_in": "Raman", "gruneisen_parameter": 0.6, "slope_cm-1_per_GPa": 0.2, "kinetic_energy_and_motion": "Mo 68%, O 23%"}, {"frequency_cm-1": 141, "symmetry": "E2", "allowed_in": "Raman", "gruneisen_parameter": 1.2, "slope_cm-1_per_GPa": 1.0, "kinetic_energy_and_motion": "Mn 89%"}, {"frequency_cm-1": 143, "symmetry": "A2", "allowed_in": "neither Raman nor infrared", "gruneisen_parameter": 0.2, "slope_cm-1_per_GPa": 0.2, "kinetic_energy_and_motion": "Mo 88%"}, {"frequency_cm-1": 144, "symmetry": "B2", "allowed_in": "neither Raman nor infrared", "gruneisen_parameter": 0.3, "slope_cm-1_per_GPa": 0.3, "kinetic_energy_and_motion": "Mo 89%"}, {"frequency_cm-1": 149, "symmetry": "B1", "allowed_in": "neither Raman nor infrared", "gruneisen_parameter": 1.4, "slope_cm-1_per_GPa": 1.2, "kinetic_energy_and_motion": "Mo 72%, O 26%"}, {"frequency_cm-1": 160, "symmetry": "E1", "allowed_in": "Raman and infrared", "gruneisen_parameter": 0.9, "slope_cm-1_per_GPa": 0.9, "kinetic_energy_and_motion": "Mn 64%, Mo 29%"}, {"frequency_cm-1": 181, "symmetry": "E2", "allowed_in": "Raman", "gruneisen_parameter": 0.66, "slope_cm-1_per_GPa": 0.7, "kinetic_energy_and_motion": "Mn 52%, Mo 37%"}, {"frequency_cm-1": 184, "symmetry": "E1", "allowed_in": "Raman and infrared", "gruneisen_parameter": 1.43, "slope_cm-1_per_GPa": 1.5, "kinetic_energy_and_motion": "Mn 64%, Mo 22%"}, {"frequency_cm-1": 200, "symmetry": "A1", "allowed_in": "Raman and infrared", "gruneisen_parameter": 1.74, "slope_cm-1_per_GPa": 2.0, "kinetic_energy_and_motion": "Mn 94%"}, {"frequency_cm-1": 204, "symmetry": "B1", "allowed_in": "neither Raman nor infrared", "gruneisen_parameter": 1.66, "slope_cm-1_per_GPa": 2.0, "kinetic_energy_and_motion": "Mn 94%"}, {"frequency_cm-1": 211, "symmetry": "E2", "allowed_in": "Raman", "gruneisen_parameter": 0.96, "slope_cm-1_per_GPa": 1.2, "kinetic_energy_and_motion": "Mo 50%, Mn 29%, O 21%"}, {"frequency_cm-1": 215, "symmetry": "E1", "allowed_in": "Raman and infrared", "gruneisen_parameter": 1.0, "slope_cm-1_per_GPa": 1.3, "kinetic_energy_and_motion": "Mo 57%, Mn 32%"}, {"frequency_cm-1": 248, "symmetry": "A1", "allowed_in": "Raman and infrared", "gruneisen_parameter": 1.74, "slope_cm-1_per_GPa": 2.5, "kinetic_energy_and_motion": "Mn 71%, O 19%"}, {"frequency_cm-1": 249, "symmetry": "B1", "allowed_in": "neither Raman nor infrared", "gruneisen_parameter": 0.85, "slope_cm-1_per_GPa": 1.2, "kinetic_energy_and_motion": "Mn 89%"}, {"frequency_cm-1": 260, "symmetry": "E2", "allowed_in": "Raman", "gruneisen_parameter": 0.55, "slope_cm-1_per_GPa": 0.8, "kinetic_energy_and_motion": "O 76%, Mo 23%"}, {"frequency_cm-1": 268, "symmetry": "E1", "allowed_in": "Raman and infrared", "gruneisen_parameter": 0.36, "slope_cm-1_per_GPa": 0.6, "kinetic_energy_and_motion": "O 81%"}, {"frequency_cm-1": 298, "symmetry": "E1", "allowed_in": "Raman and infrared", "gruneisen_parameter": 1.24, "slope_cm-1_per_GPa": 2.2, "kinetic_energy_and_motion": "O 91%; stretches Mn–O"}, {"frequency_cm-1": 312, "symmetry": "E2", "allowed_in": "Raman", "gruneisen_parameter": 1.43, "slope_cm-1_per_GPa": 2.6, "kinetic_energy_and_motion": "O 89%; stretches Mn–O"}, {"frequency_cm-1": 338, "symmetry": "E1", "allowed_in": "Raman and infrared", "gruneisen_parameter": 1.19, "slope_cm-1_per_GPa": 2.4, "kinetic_energy_and_motion": "Mo 84%"}, {"frequency_cm-1": 346, "symmetry": "E2", "allowed_in": "Raman", "gruneisen_parameter": 1.23, "slope_cm-1_per_GPa": 2.5, "kinetic_energy_and_motion": "Mo 77%"}, {"frequency_cm-1": 361, "symmetry": "B1", "allowed_in": "neither Raman nor infrared", "gruneisen_parameter": 0.79, "slope_cm-1_per_GPa": 1.7, "kinetic_energy_and_motion": "O 81%"}, {"frequency_cm-1": 371, "symmetry": "A1", "allowed_in": "Raman and infrared", "gruneisen_parameter": 0.88, "slope_cm-1_per_GPa": 1.9, "kinetic_energy_and_motion": "O 73%, Mo 23%"}, {"frequency_cm-1": 371, "symmetry": "A2", "allowed_in": "neither Raman nor infrared", "gruneisen_parameter": 1.38, "slope_cm-1_per_GPa": 3.0, "kinetic_energy_and_motion": "O 90%; stretches Mo–O"}, {"frequency_cm-1": 374, "symmetry": "B2", "allowed_in": "neither Raman nor infrared", "gruneisen_parameter": 1.25, "slope_cm-1_per_GPa": 2.7, "kinetic_energy_and_motion": "O 89%; stretches Mo–O"}, {"frequency_cm-1": 381, "symmetry": "B2", "allowed_in": "neither Raman nor infrared", "gruneisen_parameter": 1.87, "slope_cm-1_per_GPa": 4.2, "kinetic_energy_and_motion": "O 100%; stretches Mo–O"}, {"frequency_cm-1": 384, "symmetry": "A2", "allowed_in": "neither Raman nor infrared", "gruneisen_parameter": 1.75, "slope_cm-1_per_GPa": 3.9, "kinetic_energy_and_motion": "O 99%; stretches Mo–O"}, {"frequency_cm-1": 422, "symmetry": "E2", "allowed_in": "Raman", "gruneisen_parameter": 1.15, "slope_cm-1_per_GPa": 2.9, "kinetic_energy_and_motion": "O 87%; stretches Mo–O"}, {"frequency_cm-1": 426, "symmetry": "E1", "allowed_in": "Raman and infrared", "gruneisen_parameter": 1.46, "slope_cm-1_per_GPa": 3.7, "kinetic_energy_and_motion": "O 88%; stretches Mo–O"}, {"frequency_cm-1": 431, "symmetry": "E1", "allowed_in": "Raman and infrared", "gruneisen_parameter": 1.18, "slope_cm-1_per_GPa": 3.0, "kinetic_energy_and_motion": "O 97%; stretches Mo–O"}, {"frequency_cm-1": 435, "symmetry": "E2", "allowed_in": "Raman", "gruneisen_parameter": 1.37, "slope_cm-1_per_GPa": 3.5, "kinetic_energy_and_motion": "O 98%; stretches Mo–O"}, {"frequency_cm-1": 446, "symmetry": "A1", "allowed_in": "Raman and infrared", "gruneisen_parameter": 0.77, "slope_cm-1_per_GPa": 2.0, "kinetic_energy_and_motion": "O 96%; stretches Mn–O"}, {"frequency_cm-1": 447, "symmetry": "B1", "allowed_in": "neither Raman nor infrared", "gruneisen_parameter": 0.81, "slope_cm-1_per_GPa": 2.1, "kinetic_energy_and_motion": "Mo 64%, O 34%"}, {"frequency_cm-1": 456, "symmetry": "A1", "allowed_in": "Raman and infrared", "gruneisen_parameter": 0.9, "slope_cm-1_per_GPa": 2.4, "kinetic_energy_and_motion": "Mo 89%"}, {"frequency_cm-1": 463, "symmetry": "E2", "allowed_in": "Raman", "gruneisen_parameter": 1.17, "slope_cm-1_per_GPa": 3.2, "kinetic_energy_and_motion": "O 98%; stretches Mo–O"}, {"frequency_cm-1": 463, "symmetry": "E1", "allowed_in": "Raman and infrared", "gruneisen_parameter": 1.11, "slope_cm-1_per_GPa": 3.0, "kinetic_energy_and_motion": "O 98%; stretches Mo–O"}, {"frequency_cm-1": 484, "symmetry": "B1", "allowed_in": "neither Raman nor infrared", "gruneisen_parameter": 0.8, "slope_cm-1_per_GPa": 2.3, "kinetic_energy_and_motion": "O 71%, Mo 27%; stretches Mn–O"}, {"frequency_cm-1": 505, "symmetry": "E1", "allowed_in": "Raman and infrared", "gruneisen_parameter": 0.92, "slope_cm-1_per_GPa": 2.7, "kinetic_energy_and_motion": "O 90%; stretches Mo–O"}, {"frequency_cm-1": 507, "symmetry": "E2", "allowed_in": "Raman", "gruneisen_parameter": 0.87, "slope_cm-1_per_GPa": 2.6, "kinetic_energy_and_motion": "O 91%; stretches Mo–O"}, {"frequency_cm-1": 531, "symmetry": "A1", "allowed_in": "Raman and infrared", "gruneisen_parameter": 2.19, "slope_cm-1_per_GPa": 6.8, "kinetic_energy_and_motion": "O 92%; stretches Mn–O"}, {"frequency_cm-1": 543, "symmetry": "E2", "allowed_in": "Raman", "gruneisen_parameter": 1.58, "slope_cm-1_per_GPa": 5.0, "kinetic_energy_and_motion": "O 96%; stretches Mo–O and Mn–O"}, {"frequency_cm-1": 547, "symmetry": "E1", "allowed_in": "Raman and infrared", "gruneisen_parameter": 1.53, "slope_cm-1_per_GPa": 4.9, "kinetic_energy_and_motion": "O 97%; stretches Mo–O and Mn–O"}, {"frequency_cm-1": 558, "symmetry": "B1", "allowed_in": "neither Raman nor infrared", "gruneisen_parameter": 1.83, "slope_cm-1_per_GPa": 6.0, "kinetic_energy_and_motion": "O 98%; stretches Mn–O and Mo–O"}, {"frequency_cm-1": 630, "symmetry": "B1", "allowed_in": "neither Raman nor infrared", "gruneisen_parameter": 1.26, "slope_cm-1_per_GPa": 4.7, "kinetic_energy_and_motion": "O 95%; stretches Mn–O and Mo–O"}, {"frequency_cm-1": 630, "symmetry": "A1", "allowed_in": "Raman and infrared", "gruneisen_parameter": 1.23, "slope_cm-1_per_GPa": 4.6, "kinetic_energy_and_motion": "O 99%; stretches Mn–O and Mo–O"}, {"frequency_cm-1": 722, "symmetry": "A1", "allowed_in": "Raman and infrared", "gruneisen_parameter": 0.46, "slope_cm-1_per_GPa": 1.9, "kinetic_energy_and_motion": "O 92%; stretches Mo–O"}, {"frequency_cm-1": 727, "symmetry": "E1", "allowed_in": "Raman and infrared", "gruneisen_parameter": 0.91, "slope_cm-1_per_GPa": 3.9, "kinetic_energy_and_motion": "O 91%; stretches Mo–O and Mn–O"}, {"frequency_cm-1": 731, "symmetry": "B1", "allowed_in": "neither Raman nor infrared", "gruneisen_parameter": 0.51, "slope_cm-1_per_GPa": 2.2, "kinetic_energy_and_motion": "O 95%; stretches Mo–O"}, {"frequency_cm-1": 731, "symmetry": "E2", "allowed_in": "Raman", "gruneisen_parameter": 0.92, "slope_cm-1_per_GPa": 3.9, "kinetic_energy_and_motion": "O 91%; stretches Mo–O"}, {"frequency_cm-1": 785, "symmetry": "A1", "allowed_in": "Raman and infrared", "gruneisen_parameter": 0.7, "slope_cm-1_per_GPa": 3.2, "kinetic_energy_and_motion": "O 90%; stretches Mo–O and Mn–O"}, {"frequency_cm-1": 825, "symmetry": "B1", "allowed_in": "neither Raman nor infrared", "gruneisen_parameter": 0.66, "slope_cm-1_per_GPa": 3.2, "kinetic_energy_and_motion": "O 86%; stretches Mo–O"}], "bulk_modulus_GPa": 170, "percent_change_of_axes_for_1_percent_of_volume": {"a": 0.25, "c": 0.49}}, "ground_state": {"method": "r²SCAN+U", "program": "dft", "energy_above_hull_meV_per_atom": 72, "magnetic_order": "antiferromagnetic"}, "notes_on_the_results": {"notes": ["A separate calculation of its harmonic spectrum, by frozen waves, found no imaginary mode at its own wavevectors.", "The remaining notes are on the crystal's structure and ground state.", "Started from a learned potential's guess instead, DFT relaxes the crystal into another form, with space group P6_3mc and 12.45 Å³ per atom, which is 16 meV per atom lower, and which the energy above the hull doesn't count."]}, "run_times": {"this_property": ["r²SCAN+U relaxation in a fixed cell, 5 runs (26 atoms, 196 k-points, spin-polarised): from 41 s (2 steps) to 95 s (5 steps) on 16 vCPUs (AMD EPYC), summing to 5.5 min.", "r²SCAN+U finite-difference Γ-point phonons with their ground state, 3 runs (26 atoms, 75 k-points, spin-polarised): 16 to 34 min each on 16 vCPUs, summing to 73 min.", "Together these used 21 vCPU-hours."]}}